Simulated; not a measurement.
{"formula": "MgPd6Zn", "space_group": "P4/mmm", "property": "optical response and colour of a metal", "method": {"name": "r²SCAN", "program": "dft", "known_error": "In our tests on 21 metals, its reflectance near 633 nm missed the measured one by 4 percentage points in the median, but by 19 to 28 in copper, TiN and AuAl₂, and in an earlier test by 38 in VN."}, "notes": ["The spectrum is that of independent particles, without local fields or spin–orbit coupling. The free electrons' damping isn't calculated, but taken as 0.1 eV. The transitions between bands are smeared by 0.1 eV, and their lifetimes, which would smooth peaks and dips, are left out.", "A reflectance is a flat surface's at normal incidence, and the colour is that of its mirror reflection in daylight. They and ε are means over polarisations. The film is free-standing and has that mean ε, and the sunlight is AM1.5G. The sphere is far smaller than the wavelength, and a value for a range is a mean over photon energy. The dip is the lowest clear local minimum from 390 to 750 nm, and its place is only rough.", "The lowest plasmon is taken as the first energy at which ε₁ rises through zero with an ε₂ under 2, or under 5 if that zero is sharp."], "values": {"unscreened_plasma_energy_of_free_electrons_eV": 5.63, "least_unscreened_plasma_energy_over_polarisations_eV": 5.44, "polarisation_of_plasmon_and_onset": "none, as they are those of the mean ε", "lowest_plasmon_eV": null, "interband_onset_eV": null, "reflectance_percent": {"450 nm": 64, "550 nm": 60, "633 nm": 58, "650 nm": 59}, "permittivity_at_633_nm": {"ε1": -5.0, "ε2": 17}, "dip_in_reflectance": {"wavelength_nm": 610, "reflectance_percent": 56}, "interband_ε2": {"0.5 eV": 96, "0.75 eV": 54, "1 eV": 25, "1.25 eV": 18, "1.5 eV": 17, "2 eV": 17, "3 eV": 9.8, "5 eV": 4.9}, "plasmonic_quality_−ε1/ε2_at_633_nm": 0.3, "colour_CIELAB": {"L*": 81, "a*": -1, "b*": -4, "C*": 4}, "sunlight_absorbed_by_an_opaque_piece_percent": 31, "daylight_through_a_10_nm_film_percent": 23, "width_of_hyperbolic_range_eV": 0.0, "absorption_of_a_small_sphere_in_water_um2_per_um3": {"400 to 700 nm": 16, "700 to 1350 nm": 5.1}, "mean_interband_ε2_from_800_to_2500_nm": 37}, "structure": {"cell": {"a": 5.496, "c": 3.932}, "sites": [["Mg", "1a", 0, 0, 0], ["Pd", "2f", 0, 0.5, 0], ["Pd", "4k", 0.2536, 0.2536, 0.5], ["Zn", "1c", 0.5, 0.5, 0]], "relaxed_in": "r²SCAN", "starting_structure": "a calculated one from the Alexandria database"}, "ground_state": {"method": "r²SCAN", "program": "dft", "energy_above_hull_meV_per_atom": 35, "magnetic_order": "none"}, "notes_on_the_results": {"notes": ["The free electrons' plasma energy is 5.63 eV (5.7 across c and 5.4 along c). The mean ε₁ first rises through zero at 7.17 eV, but with an ε₂ of 2.7 that is too damped to count as a plasmon. With such a loss a zero counts only if its width is under a fifth of its energy, and this one's width is more than that energy. The mean ε has no plasmon up to 24 eV.", "The mean ε₂ of the transitions between bands is already over 1 at 0.3 eV, the lowest energy that is looked at, so no onset is given.", "At 633 nm, depending on the polarisation, it reflects 59% across c and 54% along c, a contrast of 5 points.", "The absorption of a small sphere of it in water has no strong, clear peak between 0.5 and 5 eV, but rises to 106 μm² per μm³ by 5 eV. The sphere's plasmon needs ε₁ near −3.5 and a small ε₂.", "From 7.07 eV to 7.24 eV, ε₁ is negative for one polarisation and positive for another. But to count as hyperbolic it has to be larger in size than ε₂ in both, and no such range is 0.05 eV wide. Within that stretch it comes nearest at 7.20 eV, where ε is 0.03 + 2.8i across c and −0.03 + 2.6i along c."]}, "run_times": {"this_property": ["r²SCAN single point with independent-particle optics (8 atoms, 504 k-points, 252-point k-mesh for the optics, 134 bands, k·p interpolation between the k-points): 1.7 min on 4 vCPUs (AMD EPYC)."]}}